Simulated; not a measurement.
{"formula": "MgMn3Fe3P4", "space_group": "P-6m2", "property": "optical response and colour of a metal", "method": {"name": "r²SCAN", "program": "dft", "known_error": "In our tests on 21 metals, its reflectance near 633 nm missed the measured one by 4 percentage points in the median, but by 19 to 28 in copper, TiN and AuAl₂, and in an earlier test by 38 in VN."}, "notes": ["The spectrum is that of independent particles, without local fields or spin–orbit coupling. The free electrons' damping isn't calculated, but taken as 0.1 eV. The transitions between bands are smeared by 0.1 eV, and their lifetimes, which would smooth peaks and dips, are left out.", "A reflectance is a flat surface's at normal incidence, and the colour is that of its mirror reflection in daylight. They and ε are means over polarisations. The film is free-standing and has that mean ε, and the sunlight is AM1.5G. The sphere is far smaller than the wavelength, and a value for a range is a mean over photon energy.", "These are the figures of the magnetic order that is given, and can change much with that order. The plasma energy and colour can be far off if the moments are false.", "The lowest plasmon is taken as the first energy at which ε₁ rises through zero with an ε₂ under 2, or under 5 if that zero is sharp. The strongest peak of energy loss can lie far higher. Over 8 eV ε₁ often grazes zero, so the plasmon can be many eV wide, and another zero could have counted. Its energy hasn't been tested against measurement.", "The remaining notes are on the crystal's structure and ground state.", "r²SCAN puts the magnetic metals Cr, Fe and Co too low in energy beside many of their compounds, so one that has been made can seem unstable, most of all where that element is among its competing phases.", "r²SCAN can give a metal moments that are too large, or that the real one lacks, and can choose the wrong order."], "values": {"unscreened_plasma_energy_of_free_electrons_eV": 2.09, "least_unscreened_plasma_energy_over_polarisations_eV": 1.88, "polarisation_of_plasmon_and_onset": "along c", "lowest_plasmon_eV": 21.06, "interband_onset_eV": null, "reflectance_percent": {"450 nm": 48, "550 nm": 52, "633 nm": 48, "650 nm": 48}, "permittivity_at_633_nm": {"ε1": 8.6, "ε2": 18}, "interband_ε2": {"0.5 eV": 39, "0.75 eV": 31, "1 eV": 29, "1.25 eV": 27, "1.5 eV": 25, "2 eV": 19, "3 eV": 14, "5 eV": 9.5}, "colour_CIELAB": {"L*": 77, "a*": -4, "b*": 3, "C*": 5}, "sunlight_absorbed_by_an_opaque_piece_percent": 48, "daylight_through_a_10_nm_film_percent": 21, "width_of_hyperbolic_range_eV": 0.0, "absorption_of_a_small_sphere_in_water_um2_per_um3": {"400 to 700 nm": 13, "700 to 1350 nm": 4.6}, "mean_interband_ε2_from_800_to_2500_nm": 30}, "structure": {"cell": {"a": 6.875, "c": 3.283}, "sites": [["Mg", "1a", 0, 0, 0], ["Mn", "3j", 0.5358, 0.4642, 0], ["Fe", "3k", 0.2005, 0.7995, 0.5], ["P", "1c", "1/3", "2/3", 0], ["P", "3k", 0.8242, 0.1758, 0.5]], "relaxed_in": "r²SCAN", "starting_structure": "a calculated one from the Open Quantum Materials Database"}, "ground_state": {"method": "r²SCAN", "program": "dft", "energy_above_hull_meV_per_atom": 65, "magnetic_order": "ferromagnetic"}, "notes_on_the_results": {"notes": ["The free electrons' plasma energy is 2.09 eV (1.9 across c and 2.5 along c). The plasmon is given for light polarised along c, where the crystal conducts best. That polarisation's ε₁ first rises through zero at 0.75 eV, but with an ε₂ of 22 that is too damped to count as a plasmon. The lowest zero that is sharp, or has little loss, is the plasmon at 21.06 eV.", "For light polarised along c, the ε₂ of the transitions between bands is already over 1 at 0.3 eV, the lowest energy that is looked at, so no onset is given. A clear window, in which it stays under 1 just above the plasmon, is looked for only where the plasmon lies under 5 eV.", "At 633 nm, depending on the polarisation, it reflects 51% across c and 44% along c, a contrast of 7 points.", "The absorption of a small sphere of it in water has no strong, clear peak between 0.5 and 5 eV, but rises to 50 μm² per μm³ by 5 eV. The sphere's plasmon needs ε₁ near −3.5 and a small ε₂.", "From 4.41 eV to 5.89 eV, ε₁ is negative for one polarisation and positive for another, and that is the widest of several such stretches. But to count as hyperbolic it has to be larger in size than ε₂ in both, and no such range is 0.05 eV wide. Within that stretch it comes nearest at 4.56 eV, where ε is −0.95 + 10i across c and 1.6 + 9.9i along c."]}, "run_times": {"this_property": ["r²SCAN single point with independent-particle optics (11 atoms, 960 k-points, 142 bands, k·p interpolation between the k-points, spin-polarised): 80 s on 16 vCPUs (AMD EPYC)."]}}